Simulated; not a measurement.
{"formula": "NaIO4", "space_group": "I4_1/a", "property": "relaxed structure and ground state", "method": {"name": "LDA", "program": "dft", "in_general": "The crystal is relaxed with density functional theory in a plane-wave PAW code, using LDA, the local density approximation, with spin. DFT starts from a learned potential's guess (PET-MAD or PET-OMat) where that lies near the starting structure, and from the starting structure too where the guess goes far. A few collinear magnetic orders are tried wherever a moment survives, and the relaxation keeps the starting symmetry unless such an order lowers it. All this is at 0 K, for perfectly ordered crystals, without zero-point energy, spin–orbit coupling, a Hubbard U or long-range dispersion forces.", "caveats": ["Its PAW files were made for PBE, and in tests two programs' LDA formation energies typically differed by 0.01 eV per atom, and by 0.02 in oxides."]}, "values": {"volume_Å3_per_atom": 12.82, "density_g_per_cm3": 4.62, "formation_energy_eV_per_atom": -0.866, "band_gap_eV": 1.74, "least_direct_gap_eV": 1.79, "magnetic_order": "none"}, "structure": {"origin_choice": 2, "cell": {"a": 5.204, "c": 11.363}, "sites": [["Na", "4a", 0, 0.25, 0.125], ["I", "4b", 0, 0.25, 0.625], ["O", "16f", 0.1621, 0.0117, 0.7098]], "relaxed_in": "LDA", "starting_structure": "a measured one from the Crystallography Open Database", "before_relaxation": {"space_group": "I4_1/a", "origin_choice": 2, "cell": {"a": 5.337, "c": 11.947}, "sites": [["Na", "4a", 0, 0.25, 0.125], ["I", "4b", 0, 0.25, 0.625], ["O", "16f", 0.1501, 0.0159, 0.7056]]}}, "measured": ["Measured at an unlisted temperature: a = 5.337 Å and c = 11.947 Å (Kálmán and Cruickshank, Acta Crystallographica B 26, 1782, 1970; COD 2106357). The relaxed volume is 9.6% smaller. In the measured cell, the relaxed fractional coordinates put every atom within 0.09 Å of its measured place."], "notes_on_the_results": {"notes": ["Relaxed NaIO₄: space group I4_1/a, 12 atoms in the primitive cell, 12.82 Å³ per atom, 4.62 g/cm³", "Neighbours: Na has 8 O (4 at 2.42 and 4 at 2.47 Å) [NaO₈ triangular dodecahedron]. I has 4 O at 1.78 Å [IO₄ tetrahedron, angles 107 to 115°]. O has 1 I at 1.78 Å and 2 Na at 2.42 and 2.47 Å. The shortest Na–Na distance is 3.85 Å.", "Formation energy: −0.866 eV per atom, from bcc Na (space group Im-3m), solid I₂ (space group Cmce) and O₂ molecules.", "Magnetism: no moments survive from a start with parallel spins.", "Band gap (LDA): 1.74 eV, indirect, from the zone-boundary point k = (0, 0, 1) to Γ. The least direct gap is 1.79 eV, at Γ. Here k is in the reciprocal axes of the conventional cell."]}, "run_times": {"this_calculation": ["LDA single point, 2 runs (12 atoms): 3 s (245 k-points) and 8 s (75 k-points, spin-polarised) on 4 vCPUs.", "LDA relaxation (12 atoms, 75 k-points, 6 steps): 16 s on 4 vCPUs (Intel Xeon).", "LDA single point with band energies, 2 runs (12 atoms, 75 k-points): 3 s (bands at 21 k-points) and 6 s (bands at 81 k-points) on 4 vCPUs (AMD EPYC).", "Together these used 2.4 vCPU-minutes."]}}